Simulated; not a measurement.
{"formula": "C6H3FeN2O5", "space_group": "C2/c", "property": "effective masses", "method": {"name": "r²SCAN+rVV10 without spin–orbit coupling or phonons, as the bare bands' conductivity masses, averaged over each edge's carriers at 300 K", "program": "The DFT code and BoltzTraP2 26.3.1"}, "notes": ["A carrier's mass is the harmonic mean over directions.", "The distance to the next band is the least at one k-point, among the states within 0.1 eV of the edge.", "The moments are held in their order, which a real crystal may have lost at 300 K. Another order, even of nearly the same energy, can halve or double a heavy mass.", "Values are capped at 50 mₑ. A heavier mass is only rough, and the interpolation's noise can make it far too light.", "The remaining notes are on the crystal's structure and ground state.", "Without a U, the gap in r²SCAN+rVV10 of a compound with moments on an open d shell can be several times too narrow.", "r²SCAN+rVV10 can choose the wrong magnetic order, or give one to a crystal that really has none."], "caution": "Some of these results are doubtful; see the notes after them.", "structure": {"cell": {"a": 7.868, "b": 9.233, "c": 18.781, "beta": 91.4}, "sites": [["Fe", "4c", 0.25, 0.25, 0], ["Fe", "4e", 0, 0.0241, 0.25], ["C", "8f", 0.0163, 0.2464, 0.8769], ["C", "8f", 0.0266, 0.4786, 0.8966], ["C", "8f", 0.0543, 0.0935, 0.8964], ["C", "8f", 0.0622, 0.3743, 0.4282], ["C", "8f", 0.0933, 0.3112, 0.6726], ["C", "8f", 0.2085, 0.252, 0.7275], ["O", "8f", 0.0185, 0.0092, 0.3537], ["O", "8f", 0.0833, 0.2926, 0.0685], ["O", "8f", 0.1228, 0.0728, 0.9562], ["O", "8f", 0.1803, 0.1684, 0.2436], ["O", "8f", 0.1942, 0.1211, 0.7464], ["N", "8f", 0.0889, 0.3517, 0.9187], ["N", "8f", 0.0836, 0.4571, 0.6584], ["H", "8f", 0.1271, 0.3931, 0.48], ["H", "8f", 0.1563, 0.3198, 0.3948], ["H", "8f", 0.1515, 0.5358, 0.685]], "relaxed_in": "r²SCAN+rVV10", "starting_structure": "a measured one from the Crystallography Open Database"}, "values": {"electron_mass_mₑ": "over 50", "electron_masses_by_direction_mₑ": {"at 2° from the normal to the bc plane": "over 50", "along b": "over 50", "at 2° from c": "over 50"}, "electron_density_of_states_mass_mₑ": 17, "effective_density_of_conduction_states_at_300_K_per_cm3": 1.8e+21, "distance_to_the_next_conduction_band_of_its_spin_eV": 0.0, "hole_mass_mₑ": 21, "hole_masses_by_direction_mₑ": {"along a": 8.7, "normal to the ab plane": 37, "along b": "over 50"}, "hole_density_of_states_mass_mₑ": 9.5, "effective_density_of_valence_states_at_300_K_per_cm3": 7.3e+20, "distance_to_the_next_valence_band_of_its_spin_eV": 0.0}, "ground_state": {"method": "r²SCAN+rVV10", "program": "dft", "energy_above_hull_meV_per_atom": 195, "magnetic_order": "antiferromagnetic"}, "notes_on_the_results": {"notes": ["Electrons: 86 mₑ at 2° from the normal to the bc plane, 89 along b and 830 at 2° from c, with a harmonic mean of 120. Their density-of-states mass, with all bands and valleys, is 17.1 mₑ. At the edge's own wavevector, the next band of its spin lies 0.01 eV higher. Among the states within 0.1 eV of the edge, that vertical distance falls to zero.", "Holes: 8.71 mₑ along a, 37.1 normal to the ab plane and 1000 along b, with a harmonic mean of 21.0. Their density-of-states mass, with all bands and valleys, is 9.47 mₑ. At the edge's own wavevector, the next band of its spin lies 0.03 eV lower. Among the states within 0.1 eV of the edge, that vertical distance falls to zero.", "The gap of these bands, 0.46 eV, is well under HSE06's, 2.15, but HSE06 can overstate the gaps of such compounds, so either may be the nearer.", "The real crystal may be a metal, without these band edges.", "The magnetic cell is twice as large as the crystal's primitive cell. That folds the bands, so the next band can be the same one, brought from another wavevector.", "The remaining notes are on the crystal's structure and ground state.", "Its volume ends 7% smaller and its cell's a ends 7% shorter than in the measured structure from which it began.", "An atom of Fe has a shortest bond of 1.90 Å, against 2.07 in the starting structure."], "on_the_method": {"known_error": "We have no test on magnets or on bands as narrow as its electrons' and holes', whose masses depend strongly on the functional, and whose real carriers often hop as small polarons."}}, "run_times": {"this_property": ["r²SCAN+rVV10 single point with band energies, 6 runs (136 atoms, 32 k-points, spin-polarised): from 1.8 min (bands at 18 k-points) to 10 min (bands at 160 k-points) on 16 vCPUs (AMD EPYC), summing to 41 min.", "BoltzTraP2, band interpolation and Boltzmann transport (136 atoms, 16 bands, 43 irreducible k-points): 5 s on 4 vCPUs (AMD EPYC).", "Together these used 11 vCPU-hours."]}}